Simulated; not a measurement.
{"film": "Ni2Al3", "face": "Ni₂Al₃(10-11)", "precursor": "Ni(iPr-amd)2", "co_reactants": ["AlI3", "H2"], "abbreviations": {"HiPr-amd": "N,N'-diisopropylacetamidine, C8H18N2", "iPr-amd": "N,N'-diisopropylacetamidinate, C8H17N2"}, "about": "A calculated cycle of thermal atomic layer deposition (ALD), in growth on one face of the film itself, so it says nothing of nucleation on another material. Its values are calculated, and use a measurement only where they say so. The precursor and the process may never have been tried, and volatility wasn't calculated. * marks an adsorbed species, (g) a gas and (s) a solid. Formulas show which atoms are joined, and no multiple bonds.", "caveat": "In rev-vdW-DF2's tests of this slab with Cl, CO and an adatom, a finer k-mesh than the energies' moved an energy of adsorption by up to 0.01 eV (0.9%), a wider cell (where the site was the same) by 0.01 eV (0.9%), and more held layers by 0.04 eV (2.9%), where the percentages are of those energies' mean size.", "series": ["Thermal ALD on Ni₂Al₃(10-11) with AlI3 and then H2, in which the metal's precursor changes", "Thermal ALD on Ni₂Al₃(10-11) from Ni(iPr-amd)2, in which the co-reactant changes", "Thermal ALD from Ni(iPr-amd)2 and AlI3 and then H2, in which the film or its face changes"], "conditions": "Ni(iPr-amd)2 at 10 Pa for 2 s, then AlI3 at 100 Pa for 10 s, then H2 at 100 Pa for 10 s, each followed by 5 s in vacuum. Single AlI3 units are in equilibrium with larger molecules, which are taken to land as such units with no barrier.", "method": {"slab": "The slab was cut from the crystal at rev-vdW-DF2's lattice (a = 4.023, c = 4.895 Å), and is 8.5 Å thick, with its lowest 56% of atoms held and Al outermost. In rev-vdW-DF2 it had the lowest surface energy of 27 endings of 9 low-index faces that aren't polar, each in its smallest cell, at chemical potentials midway between those of the film's equilibria with its two neighbouring solids.", "dft": "Plane-wave PAW DFT in our DFT code. Each adsorbed fragment and each step was calculated alone on a slab about 11 to 14 Å wide. Learned potentials proposed poses and paths, and rev-vdW-DF2 gave the structures and the adsorbates' harmonic vibrations. r²SCAN+rVV10, optB88-vdW and RPBE are single points on those. optB88-vdW is close kin to rev-vdW-DF2, so their agreement shows little. RPBE has no dispersion, and can leave a molecule unbound on those structures, which acts as a false barrier to its landing, so its kinetics means little for bulky precursors.", "network": "The steps were listed by rule: the loss of each ligand, the scissions of small fragments, chosen transfers of H and of ligands, and the ways to volatile products. A step outside that list may be faster. A metal complex or silane that any of our cycles doses is taken only in the pose in which it lands, even where a step makes it on the face. Some have a form that is lower by 0.2 to about 2 eV, so such a step can be far too slow. A larger ligand breaks down only by the one or two routes that a rough search with the learned potential PET-MAD found easiest, and takes H in one order. That choice matters: for one Ru precursor, adding other cycles' carbon fragments cut the growth 7 to 600 times, and the precursor's own deposition thousands of times. The co-reactant by itself runs on all this cycle's steps, which depend on the precursor's ligands, so its own deposit, and whether growth counts as self-limited, can differ greatly between cycles on one face.", "rates": "Harmonic transition-state theory, on the adsorbates' own modes less a saddle's lowest, with those under 50 cm⁻¹ raised to that, and ideal gases with their full entropy. There's no tunnelling, and equivalent paths count once. Diffusion and a molecule's landing in its adsorbed state are assumed to have no barrier. An atom joins or leaves a solid, with no barrier, as a bare adatom. On a flat face a lone one usually lies well above the solid, so the last ligand may leave more easily at a real step or island. A metal atom can also do so with one of the face's O, as at a kink, and in a further run with one halogen. Either can give etching, which may or may not be real. Where DFT's layers of a compound film's own elements, or of Al or Zn, gather into islands, atoms also pass straight between those and the solids, which can speed etching as well as growth, though a step's values are a lone adatom's. Other atoms first have to leave theirs.", "simulation": "Our own mean-field rate equations, with 15 sites a nm² and nothing fitted to measurements, ran from the clean face for up to 100 cycles. Residues can go on building up for thousands, so even a growth that isn't marked as still changing may later fall, or stop. By-products never return, one with a metal, Si or B but no C or H leaves no faster than its vapour pressure in that functional allows (where it isn't also a reactant, and the calculated solids and 100 Pa of O2 can make it up; RPBE's is often many powers of ten above the others', and can give false etching), and the face keeps its structure. In a cycle, residues stay on top and block the face, and a solid that their chemical potentials favour is only noted. The precursor was also run by itself, on the steps that all its cycles on this face share, and once more with its metal's carbides, nitrides, oxides and phosphides free to grow and one atomic layer of the film within reach. Any carbon of its own can also become graphite, with no barrier, in a third such run, and in no other. In those three its own O, and its N except on a nitride, are crowded as its other fragments are. No other solid has a surface of its own, so the model can miss the growth of an oxide that ends a real window. The cycles ended sooner only where they repeated exactly, or were very slow to integrate. Any others are marked as still changing if their deposit varied by over 5% plus 0.005 atoms a nm² in the last 30, unless they swing. A swing's mean can depend on the time steps. The metal and each calculated compound of the film's two elements can grow, with no barrier to nucleation or to mixing, though a bare metal atom reaches a compound only through its pure solid, and one atomic layer of the earlier film can react in each cycle, or in the whole of a reactant's run by itself. Many windows rest on that depth. Bare foreign adatoms that are under 1e-20 a site name no solid, unless the face also holds islands of them, or bare carbon chains.", "crowding": "A fragment's binding weakens as in DFT's layers of it, or of one with the same two or more atoms other than H, and steeply beyond the densest, which a small cell can make too sharp for a large ligand. Any other, and NH3, is raised by the layer's spreading pressure times its van der Waals footprint, and if it's volatile by at most its binding. Any attraction in DFT's layers is left out, unless single atoms gather into islands. A gas with a calculated vapour pressure counts as volatile above 1e-4 Pa, a sharp switch that can itself start or stop the growth. Only this cycle's own layers lend their curves, so another cycle on this face may crowd the same fragment differently. A molecule that may lie on top of the layer takes almost no room, so one that evaporates slowly can pile up past a layer. A metal complex's saddle is raised as its reactants are, and any other by the mean of its two sides. There are no hydrogen bonds between unlike species, so NH3 and H2O are hindered too much. In 5678 of our rev-vdW-DF2 calculations of a fragment or a saddle in a layer of another, made after this rule was chosen, the mean rise was 0.52 eV, and 0.80 eV by this rule, whose mean error was 0.50 eV (77% of the rises' mean size). 40% of those layers were of O, CO, Cl or F, and 75% on pure metals. A full layer can jam, since a step's products need their whole size in it, which can give a false lack of growth. Growth can be very sensitive to those sizes: making one residue 7% smaller cut one cycle's a hundredfold, and giving fragments that differ only in H their own sizes, in place of one, moved some onsets by over 200 K, in several functionals alike. The model also assumes that H crowds only H, that bare metal atoms crowd only each other, that a co-reactant's own O, N, halogen, Si, B, Al or Zn species crowd only each other (but for O beside a halide or oxide precursor), and that all the rest crowd each other. In DFT's layers those groups do crowd each other. The assumption stands in for a real layer's defects and for reactions on top of it, so the groups' amounts can add up to more than a real face holds. One further run has a single group. Where a layer was calculated in two cells, and its lone fragment binds more strongly in the wider one than in the narrower, that gain is left out, as is any smaller repulsion."}, "checks_against_measurements": ["This model missed our pass mark against published processes (70% of each outcome right, and temperatures within 50 K, better than guessing their median and 75% in order). So did an earlier version, whose cases guided its changes. It ran at its own doses, on flat faces, and is fitted to no case, but wasn't built blind to any. Growth counted, self-limited or not, at any temperature that the paper tried, unless one foreign solid stayed favoured. The figures are rev-vdW-DF2's. Its new cases are too few for a pass. Of 6 processes that grew the metal, it grew it in 3, but all of those are just old cases with one more dose. In 6 that grew an oxide or a nitride, it grew no metal, but nothing else either. For 7 precursors, its temperatures of decomposition were a mean 219 K from the published ones (42% of the absolute temperature; +162 K with its sign), or 120 K (23%; +40 K) if their carbon can become graphite, against 85 K for guessing their median. Many of the published ones are only upper bounds, and one is disputed. On the old cases, which are no test of the changes, it grew the metal in 19 of the 24 that did (RPBE in 4, and rev-vdW-DF2 in 2 if every adsorbate crowds every other), and wrongly in 3 of the 11 that didn't. It was off by 78 K (16%; +58 K) in 18 lowest reported temperatures of growth, against 47 K for guessing, and by 267 K (50%; +255 K) in 8 of decomposition, or 126 K (24%; +37 K) with graphite, against 86 K. Temperatures outside 50 to 650 °C count as those ends, and without graphite 9 of the 15 precursors didn't decompose below 650 °C. Most of the processes that grew the metal burn the ligands of Ru, Rh or Ir, and none confirms the model's growth from a chloride, or of a silicide or an aluminide.", "The model also missed our pass mark on published processes for Co, Cu, Ni, Pt, W and four nitrides, with no silicide or aluminide among them. They were listed beforehand, but the model was then changed after runs on closely related cycles, and a few weren't calculated. In rev-vdW-DF2 it grew the metal in 13 of 15 that did (7 if every adsorbate crowds every other, and 4 in RPBE), though two of those were only a Cu precursor's own decomposition. The count stayed at 13 until more of nitrogen's steps were added, which made it 14, but that came after these results had been seen, so the gain is no test. It grew the metal in just 2 of 12 more that had been set aside as poorer tests. It grew a conducting nitride in 2 of 10 that did, and only from 450 °C. Of 28 that gave an oxide, another nitride or nothing, it wrongly grew the conductor in 11 (4 with that crowding), and nothing in 14. With O₂ or O₃ as the only co-reactant, all 12 processes of Co, Cu, Ni and W really gave oxides, but it gave the metal in 7. It was off by a mean 122 K (23% of the absolute temperature; +89 K with its sign) in 11 lowest reported temperatures of growth, most of all on the nitrides, against 79 K for guessing their median. In 11 temperatures of decomposition, many only bounds and none on Cu or Ni, it was off by 264 K (51%; +264 K), or 135 K (26%; +84 K) with graphite, against 66 K. Those figures count as 650 °C the 2 that didn't grow below that, and the 7 that didn't decompose (1 with graphite).", "Against the tabulated enthalpies of 26 whole reactions of 12 precursors (halides, carbonyls and RuO₄), for each molecule of precursor, the mean absolute error was 1.57 eV (47% of the mean size) in rev-vdW-DF2, 1.59 (47%) in r²SCAN+rVV10, 1.94 (57%) in optB88-vdW and 1.76 (52%) in RPBE. Every one was too far uphill in every method, so the methods' spread doesn't show this error. VASP repeated three of them in all but RPBE, and was a further 0.05 to 0.36 eV uphill (2% to 13% of the error). In rev-vdW-DF2, 93 differences between them of over 0.3 eV (5.1 on average) were 15% off, and 95% had the right sign. So rev-vdW-DF2 missed our pass mark (0.5 eV and 15%). For 3 that burn two precursors' ligands, the mean absolute error was 5.53 eV (8.9% of the mean size) in rev-vdW-DF2, 4.46 (7.1%) in r²SCAN+rVV10, 5.67 (9.1%) in optB88-vdW and 4.88 (7.8%) in RPBE. So rev-vdW-DF2 missed our pass mark (the same).", "Against 15 barriers of small molecules on Ru, Rh, Ir and NiAl, derived from measurements (three are those of functionals that match molecular beams, one of them RPBE), the mean absolute error was 0.41 eV (46% of the mean size) in rev-vdW-DF2, 0.50 (55%) in r²SCAN+rVV10, 0.35 (39%) in optB88-vdW and 0.16 (18%) in RPBE. On average rev-vdW-DF2 put the 7 from the gas 0.56 eV (77%) too low, the 5 splittings on the surface 0.29 eV (31%) too low and the 3 recombinations 0.28 eV (22%) too high. In rev-vdW-DF2, 29 differences between them of over 0.2 eV (0.87 on average) were 58% off, and 86% had the right sign. So rev-vdW-DF2 missed our pass mark (0.2 eV and 25%, with differences under 50% off and 85% right in sign). RPBE met it. Trends between faces are barely tested. No measured case had a halogen, a precursor or a large ligand, or was on Mo or a silicide.", "Against 9 binding energies of H, O and small molecules on Ru, Rh and Ir, derived from measurements, the mean absolute error was 0.33 eV (29% of the mean size) in rev-vdW-DF2, 0.49 (43%) in r²SCAN+rVV10, 0.33 (29%) in optB88-vdW and 0.29 (25%) in RPBE. In rev-vdW-DF2, all of them were too strong. RPBE's error is mostly that of NH₃ and two alkanes, which it binds too weakly or not at all. In rev-vdW-DF2, 7 differences between them of over 0.2 eV (0.61 on average) were 25% off, and 100% had the right sign. So rev-vdW-DF2 missed our pass mark (0.2 eV and 25%, with differences under 50% off and 85% right in sign). Trends between faces are barely tested. No measured case had a halogen, a precursor or a large ligand, or was on Mo or a compound."], "this_network": {"fragments": 78, "steps": {"with a saddle": 109, "with no saddle on their lowest proposed path": 2, "with an estimated top": 2, "dropped, since a fragment of theirs falls apart by itself": 1, "left out for want of a value": 1}, "layers": 15, "left_out": ["AlI* + H* → Al* + HI*"]}, "how_steps_are_given": "Each functional's list is the reaction energy and the barrier (electronic, in eV), and log10 of the rate constant per second at 200, 300 and 400 °C. All are for the bare face, and count from reactants that lie apart, so crowding changes them. A rate is the constant times each reactant's coverage, and a landing's is for one site at its dose's pressure. The bonds and the prefactor are rev-vdW-DF2's, and the prefactor goes with the electronic barrier at 300 °C. The lists of fastest steps rank only scissions, chosen transfers and desorption, and not additions or most other reverse steps, which may be faster.", "cycle": {"simulation": "rev-vdW-DF2's at 400 °C", "outcome": "no growth of Ni2Al3, with solid AlN favoured", "route": "A closed route for one unit of film, which doesn't run at any useful rate. It's pieced together from the commonest steps in any of that simulation's cycles, with a preference for taking up a co-reactant and for ordinary by-products.", "net": {"reaction": "2 Ni(iPr-amd)2(g) + 7 AlI3(g) + 13/2 H2(g) → Ni2Al3(s) + 4 Al(iPr-amd)I2(g) + 13 HI(g)", "electronic energy, and free energy at 200, 300 and 400 °C with each gas at 1 bar, in eV": {"rev-vdW-DF2": [-1.08, -2.23, -2.43, -2.64], "r²SCAN+rVV10": [-2.2, -2.4, -2.6], "optB88-vdW": [-0.31, -1.46, -1.66, -1.87], "RPBE": [-0.53, -1.68, -1.88, -2.08]}, "by_other_methods": {"about": "Enthalpy at 298 K, partly from measurement. The gases and the solid's free atoms are in each method, in Gaussians, with rev-vdW-DF2's vibrations. The atoms condense by their elements' measured enthalpies of sublimation (CRC Handbook, 2000), and a compound forms from its elements in rev-vdW-DF2. It has no spin–orbit coupling, whose lowering of a heavy atom would put deposition further downhill. No rate or simulation uses it. Against the tabulated enthalpies of 12 reductions of gaseous halides and oxides by H₂, the mean absolute error was 0.46 eV (20% of the mean size) in ωB97M-V, 0.55 (23%) in ωB97M(2) and 0.35 (15%) in CCSD(T). So ωB97M-V missed our pass mark (0.5 eV and 15%). On the 26 reactions by which the slabs' methods were checked, the mean absolute error was 0.72 eV (21% of the mean size) in ωB97M-V, 0.85 (25%) in ωB97M(2) and 0.32 (9.4%) in CCSD(T). On the 3 that burn ligands, the mean absolute error was 1.68 eV (2.7% of the mean size) in ωB97M-V, 1.68 (2.7%) in ωB97M(2) and 0.32 (2.1%) in CCSD(T) (on the 1 that gave a value). No scored case had Rh or Ir. The double hybrid ωB97M(2) can break down on Ni and Co complexes: it gives 4.0 eV for Ni(CO)4 → Ni + 4 CO, over twice CCSD(T)'s 1.9. No scored case had Co.", "enthalpy_at_25_°C_eV": {"ωB97M-V": -1.62, "ωB97M(2)": -0.52}}}, "doses": [{"dose": "Ni(iPr-amd)2", "sum": "6 Ni2Al3(s) + 2 Ni(iPr-amd)2(g) → 14 NiAl(s) + 4 Al(iPr-amd)*", "steps": [{"step": "Ni(iPr-amd)2(g) → Ni(iPr-amd)2*", "times": "2", "rev-vdW-DF2": [-5.19, 0.0, 3.6, 3.6, 3.6], "r²SCAN+rVV10": [-5.25, 0.0, 3.6, 3.6, 3.6], "optB88-vdW": [-5.4, 0.0, 3.6, 3.6, 3.6], "RPBE": [-2.07, 0.0, 3.6, 3.6, 3.6]}, {"step": "Ni(iPr-amd)2* → Ni(iPr-amd)* + iPr-amd*", "times": "2", "rev-vdW-DF2": [-1.27, 0.58, 7.4, 8.5, 9.3], "r²SCAN+rVV10": [-1.32, 0.67, 6.5, 7.7, 8.6], "optB88-vdW": [-1.24, 0.56, 7.6, 8.7, 9.4], "RPBE": [-1.87, 0.47, 8.6, 9.5, 10.1], "bonds_at_the_saddle": "Ni–N 2.77 Å", "log10_prefactor": 13.6}, {"step": "Ni(iPr-amd)* → Ni* + iPr-amd*", "times": "2", "rev-vdW-DF2": [-0.15, 2.2, 4.1, 5.4], "r²SCAN+rVV10": [-0.02, 1.27, -0.2, 2.1, 3.8], "optB88-vdW": [-0.18, 1.01, 2.6, 4.4, 5.7], "RPBE": [-0.37, 0.9, 3.8, 5.4, 6.5], "bonds_at_the_saddle": "Ni–N 4.30 Å", "log10_prefactor": 13.3}, {"step": "Ni* → Ni(s)", "times": "2", "reaction_energy_eV": {"rev-vdW-DF2": 0.06, "r²SCAN+rVV10": -0.2, "optB88-vdW": 0.13, "RPBE": 0.2}}, {"step": "3 Ni2Al3(s) → 2 Ni3Al4(s) + Al*", "times": "2", "reaction_energy_eV": {"rev-vdW-DF2": 0.41, "r²SCAN+rVV10": 0.43, "optB88-vdW": 0.48, "RPBE": 0.31}}, {"step": "Ni3Al4(s) → 3 NiAl(s) + Al*", "times": "4", "reaction_energy_eV": {"rev-vdW-DF2": 0.41, "r²SCAN+rVV10": 0.5, "optB88-vdW": 0.42, "RPBE": 0.34}}, {"step": "Al* + iPr-amd* → Al(iPr-amd)*", "times": "4", "note": "Its top is the highest of several saddles.", "rev-vdW-DF2": [0.63, 1.46, -2.8, -0.1, 1.8], "r²SCAN+rVV10": [0.72, 1.67, -5.0, -1.9, 0.2], "optB88-vdW": [0.61, 1.49, -3.1, -0.3, 1.6], "RPBE": [1.14, 1.75, -5.8, -2.6, -0.3], "bonds_at_the_saddle": "Al–N 2.50 Å", "log10_prefactor": 12.8}, {"step": "Ni(s) + Al* → NiAl(s)", "times": "2", "reaction_energy_eV": {"rev-vdW-DF2": -1.23, "r²SCAN+rVV10": -1.34, "optB88-vdW": -1.15, "RPBE": -1.17}}]}, {"dose": "AlI3", "sum": "67/2 NiAl(s) + 4 Al(iPr-amd)* + 7 AlI3(g) → 27/2 Ni2Al3(s) + 4 Al(iPr-amd)I2(g) + 13/2 NiI2*", "steps": [{"step": "AlI3(g) → AlI3*", "times": "7", "rev-vdW-DF2": [-2.92, 0.0, 4.6, 4.6, 4.5], "r²SCAN+rVV10": [-3.02, 0.0, 4.4, 4.6, 4.5], "optB88-vdW": [-3.01, 0.0, 4.6, 4.6, 4.5], "RPBE": [-1.97, 0.0, 4.6, 4.6, 4.5]}, {"step": "AlI3* → AlI2* + I*, with no saddle by assumption", "times": "7", "note": "Many starts of AlI3* fell apart as they relaxed on the learned potential PET-MAD, so the simulation lets it split and rejoin with no saddle, beside any path that has one. DFT didn't test that.", "reaction_energy_eV": {"rev-vdW-DF2": -0.09, "r²SCAN+rVV10": -0.03, "optB88-vdW": -0.08, "RPBE": -0.24}}, {"step": "AlI2* → AlI* + I*", "times": "7", "rev-vdW-DF2": [-0.56, 0.12, 10.9, 11.1, 11.3], "r²SCAN+rVV10": [-0.69, 0.01, 12.0, 12.0, 12.1], "optB88-vdW": [-0.52, 0.16, 10.5, 10.8, 11.0], "RPBE": [-0.72, 0.14, 10.7, 10.9, 11.1], "bonds_at_the_saddle": "Al–I 3.04 Å", "log10_prefactor": 12.2}, {"step": "NiAl(s) → Ni(s) + Al*", "times": "13/2", "reaction_energy_eV": {"rev-vdW-DF2": 1.23, "r²SCAN+rVV10": 1.34, "optB88-vdW": 1.15, "RPBE": 1.17}}, {"step": "AlI* → Al* + I*", "times": "7", "rev-vdW-DF2": [-0.48, 0.16, 10.8, 11.1, 11.3], "r²SCAN+rVV10": [-0.49, 0.23, 10.1, 10.5, 10.8], "optB88-vdW": [-0.46, 0.17, 10.6, 10.9, 11.2], "RPBE": [-0.24, 0.47, 7.4, 8.3, 8.9], "bonds_at_the_saddle": "Al–I 3.04 Å", "log10_prefactor": 12.5}, {"step": "Al(iPr-amd)* + I* → Al(iPr-amd)I*", "times": "4", "rev-vdW-DF2": [0.02, 0.51, 9.0, 10.1, 10.8], "r²SCAN+rVV10": [-0.07, 0.53, 8.8, 10.0, 10.8], "optB88-vdW": [-0.02, 0.5, 9.1, 10.2, 10.9], "RPBE": [0.07, 0.07, 11.4, 11.7, 11.9], "bonds_at_the_saddle": "Al–I 3.08 Å", "log10_prefactor": 14.6}, {"step": "Al(iPr-amd)I* + I* → Al(iPr-amd)I2*", "times": "4", "note": "Its lowest proposed path had no saddle. Any further barrier is the height of a pose on that path over the lowest one. In DFT further bonds parted beyond its top.", "rev-vdW-DF2": [0.75, 0.75, 5.2, 6.7, 7.8], "r²SCAN+rVV10": [0.86, 0.86, 4.0, 5.7, 6.9], "optB88-vdW": [0.74, 0.74, 5.3, 6.8, 7.8], "RPBE": [0.98, 0.98, 2.8, 4.7, 6.0], "log10_prefactor": 13.3}, {"step": "Al(iPr-amd)I2* → Al(iPr-amd)I2(g)", "times": "4", "rev-vdW-DF2": [2.17, 2.17, -2.2, 1.8, 4.5], "r²SCAN+rVV10": [2.15, 2.15, -2.0, 1.9, 4.7], "optB88-vdW": [2.32, 2.32, -3.8, 0.4, 3.4], "RPBE": [-0.28, 0.0, 13.0, 13.1, 13.1], "log10_prefactor": 20.8}, {"step": "2 NiAl(s) + Al* → Ni2Al3(s)", "times": "15/4", "reaction_energy_eV": {"rev-vdW-DF2": -0.41, "r²SCAN+rVV10": -0.47, "optB88-vdW": -0.44, "RPBE": -0.33}}, {"step": "3 NiAl(s) + Al* → Ni3Al4(s)", "times": "13/2", "reaction_energy_eV": {"rev-vdW-DF2": -0.41, "r²SCAN+rVV10": -0.5, "optB88-vdW": -0.42, "RPBE": -0.34}}, {"step": "2 Ni3Al4(s) + Al* → 3 Ni2Al3(s)", "times": "13/4", "reaction_energy_eV": {"rev-vdW-DF2": -0.41, "r²SCAN+rVV10": -0.43, "optB88-vdW": -0.48, "RPBE": -0.31}}, {"step": "Ni(s) → Ni*", "times": "13/2", "reaction_energy_eV": {"rev-vdW-DF2": -0.06, "r²SCAN+rVV10": 0.2, "optB88-vdW": -0.13, "RPBE": -0.2}}, {"step": "Ni* + I* → NiI*", "times": "13/2", "rev-vdW-DF2": [-0.26, 0.14, 10.7, 10.9, 11.1], "r²SCAN+rVV10": [-0.4, 0.15, 10.6, 10.9, 11.1], "optB88-vdW": [-0.24, 0.13, 10.8, 11.1, 11.2], "RPBE": [-0.24, 0.17, 10.3, 10.6, 10.9], "bonds_at_the_saddle": "Ni–I 4.10 Å", "log10_prefactor": 12.2}, {"step": "NiI* + I* → NiI2*", "times": "13/2", "rev-vdW-DF2": [0.06, 0.14, 10.7, 10.9, 11.1], "r²SCAN+rVV10": [-0.02, 0.16, 10.5, 10.8, 11.0], "optB88-vdW": [0.06, 0.13, 10.8, 11.0, 11.2], "RPBE": [0.14, 0.17, 10.4, 10.7, 10.9], "bonds_at_the_saddle": "Ni–I 3.85 Å", "log10_prefactor": 12.2}]}, {"dose": "H2", "sum": "13/2 Ni2Al3(s) + 13/2 NiI2* + 13/2 H2(g) → 39/2 NiAl(s) + 13 HI(g)", "steps": [{"step": "NiI2* → NiI* + I*", "times": "13/2", "rev-vdW-DF2": [-0.06, 0.08, 11.5, 11.6, 11.7], "r²SCAN+rVV10": [0.02, 0.18, 10.4, 10.8, 11.0], "optB88-vdW": [-0.06, 0.06, 11.6, 11.8, 11.8], "RPBE": [-0.14, 0.03, 12.0, 12.0, 12.1], "bonds_at_the_saddle": "Ni–I 3.85 Å", "log10_prefactor": 12.3}, {"step": "H2(g) → H2*", "times": "13/2", "rev-vdW-DF2": [-0.05, 0.0, 5.8, 5.7, 5.7], "r²SCAN+rVV10": [-0.05, 0.0, 5.8, 5.7, 5.7], "optB88-vdW": [-0.06, 0.0, 5.8, 5.7, 5.7], "RPBE": [0.01, 0.01, 5.8, 5.7, 5.7]}, {"step": "NiI* → Ni* + I*", "times": "13/2", "rev-vdW-DF2": [0.26, 0.4, 8.0, 8.7, 9.3], "r²SCAN+rVV10": [0.4, 0.55, 6.4, 7.4, 8.2], "optB88-vdW": [0.24, 0.37, 8.4, 9.0, 9.5], "RPBE": [0.24, 0.42, 7.8, 8.6, 9.1], "bonds_at_the_saddle": "Ni–I 4.10 Å", "log10_prefactor": 12.3}, {"step": "H2* → 2 H*", "times": "13/2", "rev-vdW-DF2": [-0.8, 0.24, 8.2, 8.4, 8.6], "r²SCAN+rVV10": [-0.92, 0.27, 7.9, 8.2, 8.4], "optB88-vdW": [-0.87, 0.26, 8.0, 8.3, 8.5], "RPBE": [-0.73, 0.32, 7.3, 7.7, 8.0], "bonds_at_the_saddle": "H–H 0.92 Å", "log10_prefactor": 10.6}, {"step": "H* + I* → HI*", "times": "13", "rev-vdW-DF2": [2.22, 2.23, -10.5, -6.4, -3.5], "r²SCAN+rVV10": [2.44, 2.45, -12.8, -8.3, -5.1], "optB88-vdW": [2.29, 2.31, -11.3, -7.1, -4.1], "RPBE": [2.21, 2.25, -10.7, -6.6, -3.7], "bonds_at_the_saddle": "I–H 1.71 Å", "log10_prefactor": 13.2}, {"step": "HI* → HI(g)", "times": "13", "rev-vdW-DF2": [0.44, 0.44, 10.2, 10.9, 11.4], "r²SCAN+rVV10": [0.4, 0.4, 10.6, 11.2, 11.7], "optB88-vdW": [0.46, 0.46, 10.0, 10.7, 11.2], "RPBE": [0.06, 0.06, 13.0, 13.1, 13.1], "log10_prefactor": 14.8}, {"step": "Ni* → Ni(s)", "times": "13/2", "values": "as above"}, {"step": "Ni2Al3(s) → 2 NiAl(s) + Al*", "times": "13/2", "reaction_energy_eV": {"rev-vdW-DF2": 0.41, "r²SCAN+rVV10": 0.47, "optB88-vdW": 0.44, "RPBE": 0.33}}, {"step": "5/3 Ni(s) + Al* → 1/3 Ni5Al3(s)", "times": "39/10", "reaction_energy_eV": {"rev-vdW-DF2": -1.44, "r²SCAN+rVV10": -1.47, "optB88-vdW": -1.36, "RPBE": -1.35}}, {"step": "1/2 Ni5Al3(s) + Al* → 5/2 NiAl(s)", "times": "13/5", "reaction_energy_eV": {"rev-vdW-DF2": -0.93, "r²SCAN+rVV10": -1.14, "optB88-vdW": -0.83, "RPBE": -0.9}}]}]}, "competing_reactions": {"fastest_steps_of_each_reactant_and_ligand": {"Ni(iPr-amd)2*": [{"step": "Ni(iPr-amd)2* → Ni(iPr-amd)* + iPr-amd*", "values": "as above"}, {"step": "Ni(iPr-amd)2* → Ni(CH3CH(CH3)NC(CH3)NC(CH3)CH3)(iPr-amd)* + H*", "rev-vdW-DF2": [-0.07, 1.53, -1.4, 1.2, 3.0], "r²SCAN+rVV10": [-0.11, 1.63, -2.5, 0.3, 2.2], "optB88-vdW": [-0.14, 1.53, -1.4, 1.1, 3.0], "RPBE": [-0.1, 1.53, -1.4, 1.2, 3.0], "bonds_at_the_saddle": "C–H 1.99 Å", "log10_prefactor": 14.6}, {"step": "Ni(iPr-amd)2* + H* → Ni(iPr-amd)* + HiPr-amd*", "rev-vdW-DF2": [-0.66, 1.76, -4.6, -1.4, 0.8], "r²SCAN+rVV10": [-0.71, 1.87, -5.8, -2.4, 0.0], "optB88-vdW": [-0.56, 1.85, -5.6, -2.2, 0.2], "RPBE": [-0.92, 1.63, -3.2, -0.2, 1.8], "bonds_at_the_saddle": "Ni–N 2.94 Å, N–H 1.52 Å", "log10_prefactor": 14.1}, {"step": "Ni(iPr-amd)2* → Ni(iPr-amd)2(g)", "rev-vdW-DF2": [5.19, 5.19, -32.3, -22.7, -16.0], "r²SCAN+rVV10": [5.25, 5.25, -32.9, -23.2, -16.4], "optB88-vdW": [5.4, 5.4, -34.5, -24.5, -17.6], "RPBE": [2.07, 2.07, 0.9, 4.7, 7.3], "log10_prefactor": 22.9}], "AlI3*": [{"step": "AlI3* → AlI2* + I*, with no saddle by assumption", "values": "as above"}, {"step": "AlI3* → AlI2* + I*", "rev-vdW-DF2": [-0.09, 0.25, 10.2, 10.7, 11.0], "r²SCAN+rVV10": [-0.03, 0.33, 9.4, 10.0, 10.4], "optB88-vdW": [-0.08, 0.26, 10.1, 10.6, 10.9], "RPBE": [-0.24, 0.26, 10.1, 10.6, 10.9], "bonds_at_the_saddle": "Al–I 3.53 Å", "log10_prefactor": 12.9}, {"step": "AlI3* → AlI3(g)", "rev-vdW-DF2": [2.92, 2.92, -13.2, -8.0, -4.3], "r²SCAN+rVV10": [3.02, 3.02, -14.2, -8.8, -5.0], "optB88-vdW": [3.01, 3.01, -14.1, -8.7, -5.0], "RPBE": [1.97, 1.97, -3.0, 0.5, 2.9], "log10_prefactor": 17.8}], "H2*": [{"step": "H2* → H2(g)", "rev-vdW-DF2": [0.05, 0.05, 11.5, 11.4, 11.3], "r²SCAN+rVV10": [0.05, 0.05, 11.5, 11.4, 11.3], "optB88-vdW": [0.06, 0.06, 11.3, 11.3, 11.2], "RPBE": [-0.01, 0.0, 12.1, 11.9, 11.8], "log10_prefactor": 11.8}, {"step": "H2* → 2 H*", "values": "as above"}], "iPr-amd*": [{"step": "iPr-amd* → CH3CH(CH3)NCCH3* + CH3CH(CH3)N*", "rev-vdW-DF2": [-0.87, 0.56, 7.3, 8.2, 8.8], "r²SCAN+rVV10": [-0.97, 0.57, 7.2, 8.1, 8.7], "optB88-vdW": [-0.95, 0.48, 8.2, 8.9, 9.4], "RPBE": [-0.47, 0.93, 3.4, 5.0, 6.1], "bonds_at_the_saddle": "C–N 2.02 Å", "log10_prefactor": 13.1}, {"step": "iPr-amd* → CH3CH(CH3)NC(CH3)NC(CH3)CH3* + H*", "rev-vdW-DF2": [-0.14, 1.07, 2.4, 4.0, 5.1], "r²SCAN+rVV10": [-0.11, 1.09, 2.1, 3.8, 4.9], "optB88-vdW": [-0.19, 1.06, 2.5, 4.1, 5.2], "RPBE": [0.08, 1.61, -3.4, -0.8, 1.1], "bonds_at_the_saddle": "C–H 1.65 Å", "log10_prefactor": 13.4}]}, "the_precursor_alone": {"about": "One dose and purge of the precursor on the clean face at 400 °C, in rev-vdW-DF2's simulation.", "gases_given_off_less_taken_up_per_nm2": {"H2(g)": 7.9, "CH3CH(CH3)NCHCH3(g)": 3.3, "Ni(iPr-amd)2(g)": -2.1, "CH3CCH(g)": 1.1, "C2H2(g)": 0.5, "CH3CH(CH3)NC(CH3)NC(CH3)CH3(g)": 0.012}, "left_on_each_nm2": {"N*": 4.2, "CH2CC*": 2.9, "Al(iPr-amd)*": 0.49, "CH*": 0.078, "C2*": 0.066, "C*": 0.051}, "one_of_its_routes": "Ni2Al3(s) + Ni(iPr-amd)2(g) → 3 NiAl(s) + 2 CH3CH(CH3)NCHCH3(g) + 2 CH3CCH(g) + 2 H2(g) + 2 N*", "steps": [{"step": "Ni(iPr-amd)2(g) → Ni(iPr-amd)2*", "values": "as above"}, {"step": "Ni(iPr-amd)2* → Ni(iPr-amd)* + iPr-amd*", "values": "as above"}, {"step": "Ni(iPr-amd)* → Ni* + iPr-amd*", "values": "as above"}, {"step": "iPr-amd* → CH3CH(CH3)NCCH3* + CH3CH(CH3)N*", "times": "2", "values": "as above"}, {"step": "CH3CH(CH3)N* → CH3C(CH3)N* + H*", "times": "2", "rev-vdW-DF2": [0.11, 0.64, 7.5, 8.4, 9.1], "r²SCAN+rVV10": [0.1, 0.74, 6.4, 7.6, 8.4], "optB88-vdW": [0.08, 0.63, 7.6, 8.6, 9.2], "RPBE": [0.19, 0.56, 8.3, 9.1, 9.7], "bonds_at_the_saddle": "C–H 1.60 Å", "log10_prefactor": 14.1}, {"step": "CH3C(CH3)N* → CH3CCH3* + N*", "times": "2", "rev-vdW-DF2": [-0.82, 0.85, 5.6, 7.1, 8.1], "r²SCAN+rVV10": [-0.92, 0.75, 6.6, 7.9, 8.9], "optB88-vdW": [-0.91, 0.75, 6.5, 7.9, 8.8], "RPBE": [-0.93, 0.75, 6.6, 7.9, 8.9], "bonds_at_the_saddle": "C–N 2.47 Å", "log10_prefactor": 14.5}, {"step": "CH3CCH3* → CH3CCH2* + H*", "times": "2", "rev-vdW-DF2": [0.09, 1.07, 3.1, 4.9, 6.1], "r²SCAN+rVV10": [-0.04, 1.1, 2.8, 4.6, 5.9], "optB88-vdW": [0.06, 1.06, 3.2, 5.0, 6.2], "RPBE": [0.32, 1.17, 2.1, 4.0, 5.4], "bonds_at_the_saddle": "C–H 1.75 Å", "log10_prefactor": 14.3}, {"step": "CH3CCH2* → CH3CCH* + H*", "times": "2", "rev-vdW-DF2": [-0.38, 0.55, 8.3, 9.1, 9.8], "r²SCAN+rVV10": [-0.32, 0.6, 7.8, 8.8, 9.5], "optB88-vdW": [-0.46, 0.53, 8.5, 9.3, 9.9], "RPBE": [-0.36, 0.57, 8.1, 9.0, 9.7], "bonds_at_the_saddle": "C–H 1.75 Å", "log10_prefactor": 14.0}, {"step": "CH3CH(CH3)NCCH3* + H* → CH3CH(CH3)NCHCH3*", "times": "2", "rev-vdW-DF2": [-0.04, 0.47, 8.5, 9.4, 10.0], "r²SCAN+rVV10": [0.04, 0.56, 7.6, 8.6, 9.4], "optB88-vdW": [0.01, 0.51, 8.0, 9.0, 9.7], "RPBE": [-0.26, 0.21, 11.3, 11.7, 12.0], "bonds_at_the_saddle": "C–H 1.56 Å", "log10_prefactor": 13.5}, {"step": "CH3CH(CH3)NCHCH3* → CH3CH(CH3)NCHCH3(g)", "times": "2", "rev-vdW-DF2": [2.25, 2.25, -4.5, -0.5, 2.3], "r²SCAN+rVV10": [2.36, 2.36, -5.7, -1.4, 1.5], "optB88-vdW": [2.36, 2.36, -5.7, -1.5, 1.5], "RPBE": [1.06, 1.06, 8.1, 10.0, 11.2], "log10_prefactor": 19.3}, {"step": "CH3CCH* → CH3CCH(g)", "times": "2", "rev-vdW-DF2": [2.66, 2.66, -10.2, -5.4, -2.0], "r²SCAN+rVV10": [2.8, 2.8, -11.7, -6.6, -3.0], "optB88-vdW": [2.72, 2.72, -10.8, -5.9, -2.4], "RPBE": [1.87, 1.87, -1.8, 1.6, 3.9], "log10_prefactor": 18.0}, {"step": "2 H* → H2*", "times": "2", "rev-vdW-DF2": [0.8, 2.4, 4.2, 5.6], "r²SCAN+rVV10": [0.92, 1.19, 0.9, 3.0, 4.5], "optB88-vdW": [0.87, 1.13, 1.5, 3.5, 5.0], "RPBE": [0.73, 2.3, 4.2, 5.6], "bonds_at_the_saddle": "H–H 0.92 Å", "log10_prefactor": 13.4}, {"step": "H2* → H2(g)", "times": "2", "values": "as above"}, {"step": "Ni* → Ni(s)", "values": "as above"}, {"step": "Ni2Al3(s) → 2 NiAl(s) + Al*", "values": "as above"}, {"step": "1/3 Ni(s) + Al* → 1/3 NiAl3(s)", "times": "3", "reaction_energy_eV": {"rev-vdW-DF2": -0.47, "r²SCAN+rVV10": -0.54, "optB88-vdW": -0.41, "RPBE": -0.43}}, {"step": "1/2 NiAl3(s) → 1/2 NiAl(s) + Al*", "times": "2", "reaction_energy_eV": {"rev-vdW-DF2": 0.09, "r²SCAN+rVV10": 0.14, "optB88-vdW": 0.04, "RPBE": 0.05}}]}, "by_thermodynamics": {"about": "Each reactant's most favourable overall reaction by itself or with the film, whatever its rate, among the calculated solids and this network's gases, by rev-vdW-DF2's free energy at 300 °C.", "Ni(iPr-amd)2": {"reaction": "5 Ni2Al3(s) + Ni(iPr-amd)2(g) → 11 NiAl(s) + 4 AlN(s) + 15/2 C(s) + 17/2 CH4(g)", "electronic energy, and free energy at 200, 300 and 400 °C with each gas at 1 bar, in eV": {"rev-vdW-DF2": [-15.51, -20.81, -21.74, -22.65], "r²SCAN+rVV10": [-16.55, -21.85, -22.79, -23.7], "optB88-vdW": [-15.92, -21.22, -22.16, -23.06], "RPBE": [-14.46, -19.77, -20.7, -21.61]}, "agreement": "The functionals agree on the sign at 300 °C, where they differ by up to 2.09 eV, or 10% of its mean size."}, "AlI3": "none", "H2": "none"}, "decomposition_in_the_gas": {"method": "Single points in Gaussian bases in our DFT code, on PBE0-D3(BJ) structures, for the single steps that a search with the learned potential OrbMol-v2 found likeliest. Saddles have transition-state theory's rates, and bonds that break without one a ceiling, from rejoining at every collision. The rates are for 10 Pa of the vapour in 100 Pa of N2, and are forward ones alone, so less is lost where the products rejoin. Surfaces, chains and routes of several steps aren't counted, and can be far faster. Against 5 measured rates of silanes' and aluminium alkyls' eliminations at high pressure, the rates were off by a mean factor of 18.1 in ωB97M-V, 19.8 in PBE0-D3(BJ) and 86.0 in r²SCAN-D4. As free-energy barriers, in ωB97M-V, 8 differences between them of over 0.2 eV (0.68 on average) were 29% off, and 100% had the right sign. So ωB97M-V missed our pass mark (tenfold, with differences under 50% off and 85% right in sign). No transition metal's rate was checked, nor the slowing at low pressure. These rates aren't in the simulation.", "Ni(iPr-amd)2": {"no_result": "It isn't given here."}, "AlI3": {"fastest_at_400_°C": "AlI3 → AlI2 + I", "log10 of a ceiling on the calculated channels' forward rate per second at 200, 300 and 400 °C": {"ωB97M-V": [-21.0, -15.3, -11.3], "PBE0-D3(BJ)": [-20.9, -15.2, -11.2], "r²SCAN-D4": [-20.4, -14.8, -10.9], "ωB97M(2)": [-22.0, -16.1, -12.0], "CCSD(T)": [-21.9, -16.1, -12.0]}, "notes_on_the_results": {"doubts": ["The splitting of Al2I6 isn't counted as decomposition. In ωB97M-V, 14.1% of the formula units in 10 Pa are single AlI3 at 100 °C, and 100% at 400 °C. The total lacks their reactions with each other, and the oligomers' own channels."]}}, "H2": {"fastest_at_400_°C": "H2 → 2 H", "log10 of a ceiling on the calculated channels' forward rate per second at 200, 300 and 400 °C": {"ωB97M-V": [-39.8, -31.6, -25.8], "PBE0-D3(BJ)": [-38.0, -30.1, -24.5], "r²SCAN-D4": [-39.4, -31.3, -25.6], "ωB97M(2)": [-39.8, -31.6, -25.8], "CCSD(T)": [-40.2, -31.9, -26.1]}}}}, "simulated_growth": {"about": "Simulated every 25 °C. Growth is the metal's atoms a nm² in the last cycle, and counts from 0.15. It's unlimited, as in chemical vapour deposition, if it's over 30 or if a dose of the precursor by itself still deposits over a quarter as much after 200 to 1,900 s of it, on the shared steps, which lack any traps or routes that this cycle's add. That deposit may then still be changing, by tenfold or more. What one reactant deposits otherwise is named at about that share, and etching is a net loss of the metal. Such rates assume an endless supply of gas. Self-limited growth needn't be saturated, since the cycle may clear the residues that stop a reactant by itself. A window is where growth is self-limited, the metal's share of the deposit is within 9 at.% of the film's, the precursor doesn't go on depositing with its residues, and no foreign solid is named. One is named only if it's favoured at the end of every dose (in unlimited growth, of the precursor's), among the elements and the incomplete set of compounds, nearly all binary, that were calculated. The face also has to hold over one atom a nm² of each of its foreign elements, even if only in whole ligands, so a solid may be favoured within a window too. Of several, the one that gains most for each of its atoms is named, though another may be more stable. All four functionals put every checked deposition from a halide, a carbonyl or RuO4 too far uphill, by about half of its enthalpy's mean size, so a lack of growth, or etching, may be false even where they agree.", "doubt": "As the precursor lands, a ligand already lets go of much of its hold on the metal, so its binding includes that, and its first barriers aren't those of the whole molecule. Whether a search finds such a form is partly chance, and can make similar precursors' binding differ by over 2 eV. The precursor's carbon has no sink in the model's main runs, so any that stays shuts the face, and limits the growth by assumption. A lack of deposition by the precursor alone, or a window's upper end, is therefore no sign that it's stable. In the other limit, if its carbon can also become graphite with no barrier, which may be too easy, the precursor alone still stops up to 650 °C in rev-vdW-DF2. Other residues, or fragments that don't reach bare C, can still shut the face, so that is no sign of stability either. Near or below the simulated amounts of N*, DFT's layers rebuild the face or react, so their saturation is unsure, and a real face may go on reacting.", "rev-vdW-DF2": {"outcomes": {"50 to 650 °C": "no growth of Ni2Al3, with solid AlN favoured"}, "°C": [100, 150, 200, 250, 300, 350, 400], "Ni in a cycle": [0, 0, 0.0062, 0, 0, 0, 0], "Al in a cycle": [0, 0, 0, 0, 0, 0, 0], "Ni from the precursor alone, with no sink for its carbon": [0, 0, 0, 0, 0.0052, 0.0091, 0.0053], "Ni from the precursor alone, if its residues can form solids, and its carbon graphite, with no barrier": [0, 0, 0, 0, 0.0071, 0.024, 0], "C left in broken ligands by its first dose": [8.8, 13, 9.3, 9.1, 8.9, 9.1, 9.0], "at_400_°C_where_the_cycles_give_no_growth": {"left_on_each_nm2": {"N*": 11, "NiI2*": 3.0, "Ni*": 0.34, "I*": 0.17}, "most_limiting_step": "The face is still slowly filling with N, of which the doses remove less than they bring."}}, "r²SCAN+rVV10": {"outcomes": {"50 to 650 °C": "no growth of Ni2Al3, with solid AlN favoured"}, "°C": [100, 150, 200, 250, 300, 350, 400], "Ni in a cycle": [0.0076, 0, 0, 0, 0, 0, 0], "Al in a cycle": [0, 0, 0, 0, 0, 0, 0], "Ni from the precursor alone, with no sink for its carbon": [0, 0.013, 0, 0, 0, 0, 0], "Ni from the precursor alone, if its residues can form solids, and its carbon graphite, with no barrier": [0, 0.013, 0, 0, 0, 0, 0], "still_changing_in_the_last_cycle": "100 and 400 °C", "C left in broken ligands by its first dose": [0.58, 2.0, 8.5, 10, 9.3, 8.3, 7.2], "at_400_°C_where_the_cycles_give_no_growth": {"left_on_each_nm2": {"N*": 7.0, "NiI2*": 2.8, "CH*": 0.92, "I*": 0.61}, "most_limiting_step": "The face is still slowly filling with N, of which the doses remove less than they bring."}}, "optB88-vdW": {"outcomes": {"50 to 300 °C": "no growth of Ni2Al3, with solid AlN favoured", "325 °C": "no growth of Ni2Al3, with solid C favoured", "350 to 625 °C": "no growth of Ni2Al3, with solid AlN favoured", "650 °C": "etching, with solid AlN favoured"}, "°C": [100, 150, 200, 250, 300, 350, 400], "Ni in a cycle": [0, 0, 0.0083, 0, 0, 0, 0], "Al in a cycle": [0, 0, -0.0068, 0, 0, 0, 0], "Ni from the precursor alone, with no sink for its carbon": [0, 0, 0, 0, 0, 0.0093, 0.011], "Ni from the precursor alone, if its residues can form solids, and its carbon graphite, with no barrier": [0, 0, 0, 0, 0.0083, 0.0089, 0], "still_changing_in_the_last_cycle": "225 °C", "C left in broken ligands by its first dose": [12, 10, 9.2, 9.3, 9.0, 9.0, 9.1], "at_400_°C_where_the_cycles_give_no_growth": {"left_on_each_nm2": {"N*": 11, "Ni*": 4.2, "NiI2*": 3.1, "NiI*": 0.055}, "most_limiting_step": "None was confirmed. Making I* → I(g) ten times faster both ways raises the growth a few cycles later from 8.7e-06 to 0.0047, the most of 6 tried that pile up no residue, but that gain fades. Over the last 20 of 200 more cycles the mean growth is 1.6e-06 with that haste, and 1.3e-06 without. No other step was followed so long."}}, "RPBE": {"outcomes": {"50 to 175 °C": "no growth of Ni2Al3, with solid AlN favoured", "200 °C": "no growth of Ni2Al3, with solid AlN favoured; a dose converts or removes nearly all of the main solid within reach, so the amounts may depend on that assumed depth", "225 to 325 °C": "no growth of Ni2Al3, with solid AlN favoured", "350 to 375 °C": "no growth of Ni2Al3, with solid C favoured", "400 to 500 °C": "no growth of Ni2Al3", "525 to 575 °C": "etching", "600 to 650 °C": "etching; a dose converts or removes nearly all of the main solid within reach, so the amounts may depend on that assumed depth"}, "°C": [100, 150, 200, 250, 300, 350, 400], "Ni in a cycle": [-0.011, 0, -0.0085, 0, -0.01, 0, -0.0058], "Al in a cycle": [-0.027, -0.014, -0.017, 0, -0.015, 0, -0.0093], "Ni from the precursor alone, with no sink for its carbon": [0, 0, 0, 0, 0, 0, 0], "Ni from the precursor alone, if its residues can form solids, and its carbon graphite, with no barrier": [0, 0, 0, 0, 0, 0, 0], "still_changing_in_the_last_cycle": "50 to 125, 225, 325 and 375 to 425 °C", "C left in broken ligands by its first dose": [6.5, 6.1, 5.3, 4.6, 3.0, 1.7, 1.2], "at_400_°C_where_the_cycles_give_no_growth": {"left_on_each_nm2": {"Ni*": 7.7, "N*": 3.0, "NiI2*": 2.8, "CH*": 1.1}, "most_limiting_step": "None was confirmed. Making AlI3* → AlI2* + I* ten times faster both ways raises the growth a few cycles later from -0.0048 to 0.051, the most of 14 tried that pile up no residue, but that gain fades. Over the last 20 of 200 more cycles the mean growth is -0.00097 with that haste, and -0.00063 without. No other step was followed so long."}}, "rev-vdW-DF2, if every adsorbate crowds every other": {"50 to 650 °C": "no growth of Ni2Al3, with solid AlN favoured"}, "rev-vdW-DF2, if a metal atom can join or leave the film with one halogen, as at a kink": {"50 to 650 °C": "no growth of Ni2Al3, with solid AlN favoured"}}, "one_simulated_cycle": {"about": "Cycle 100 of rev-vdW-DF2's simulation at 400 °C, on each nm². Only the largest amounts are given.", "doses": [{"dose": "Ni(iPr-amd)2", "gases_given_off_less_taken_up": {}, "left_after_its_purge": {"N*": 11, "NiI2*": 3.0, "Ni*": 0.34, "I*": 0.17}, "change_in_solids": {}}, {"dose": "AlI3", "gases_given_off_less_taken_up": {"AlI3(g)": -0.74, "AlI(g)": 0.74, "I2(g)": 0.7, "I(g)": 0.085}, "left_after_its_purge": {"N*": 11, "NiI2*": 3.0, "Ni*": 0.33, "I*": 0.16}, "change_in_solids": {}}, {"dose": "H2", "gases_given_off_less_taken_up": {}, "left_after_its_purge": {"N*": 11, "NiI2*": 3.0, "Ni*": 0.34, "I*": 0.17}, "change_in_solids": {}}]}, "simulated_window_up_to_400_°C": {"rev-vdW-DF2": "none", "r²SCAN+rVV10": "none", "optB88-vdW": "none", "RPBE": "none", "agreement": "No functional has one.", "rev-vdW-DF2, if every adsorbate crowds every other": "none", "rev-vdW-DF2, if the steps whose tops weren't found have no barrier": "none", "rev-vdW-DF2, if a metal atom can join or leave the film with one halogen, as at a kink": "none"}}